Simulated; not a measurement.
{"series": "Selective deposition: H₂ [hydrogen] on what each precursor leaves on Cu₂O(100) with 5.6 bridging OH per nm² (a model of copper's native oxide)", "what_changes": "the precursor", "about": "These values are gathered from the members' own records, and the series may have further members that aren't given here. A pair of members is compared in the methods that have both. The methods disagree on it if two put it in opposite orders, each by more than any stated margin, and it's otherwise too close to tell if one is within that margin. Signs are counted likewise. A percentage is null where the mean size is within the margin. Agreement between methods doesn't show that they're right.", "quantities": [{"quantity": "the whole molecule's adsorption energy, in eV", "methods_and_checks": ["Plane-wave PAW DFT on slabs in the DFT code. Learned potentials proposed the structures, r²SCAN+rVV10 converged them, and any other method is a single point on those. Energies have no zero-point terms. The fastest of the searched reactions is taken for each member, by transition-state theory at 250 °C and 10 Pa, so its sort can change along the series. No rate can exceed the gas's collisions with a site. A star marks what is bound to the surface, and an amorphous face is one small patch, whose sites may not be typical. A product can fall back until its by-product leaves, or until a further step uses it up, which is assumed to take a second. An H atom that splits off an arriving molecule on a metal is assumed not to return. This method's transition states missed our check against measurements: r²SCAN+rVV10 put 18 of 19, mostly of small molecules on silicon and metals, lower against the gas than experiments do, and was off by 0.38 eV on average (76% of their mean size, or 3.7 decades in a rate at 250 °C), and rev-vdW-DF2 by 0.30 eV (59%). A second check judged r²SCAN+rVV10's mean errors by pass marks that we fixed beforehand. Its measurements are mostly of small molecules, and its desorptions mostly of weakly bound ones, near 200 K. The 55 free-energy barriers to desorption from metals were 22% off, mostly too high, which passes, but is no better than guessing one value for all (rev-vdW-DF2 was 30% off, mostly too low, and misses). Without Au and Ag r²SCAN+rVV10's error is 32%, which would miss. The 31 on bare oxides and graphite were 18% off, which passes (rev-vdW-DF2 was 29% off, and misses). The 20 prefactors of desorption were 1.5 decades off, mostly too high, which only just passes, but is no better than guessing one value for all. The 16 free-energy barriers to a first reaction on metals were 26% off, mostly too low, which misses (rev-vdW-DF2 was 26% off, mostly too low, and misses). The 14 free-energy barriers to a layer's decomposition on metals were 51% off, mostly too high, which misses, and is no better than guessing one value for all (rev-vdW-DF2 was 50% off, and misses). The worst was four times too high, in a perfect layer that left its fragments no free site, and 3 more layers gave no value. The 10 chances that a precursor reacts at a collision were 4.2 decades off, too high in 8, which misses, and is no better than guessing one value for all (rev-vdW-DF2 was 4.0 decades off, too high in 8, and misses). About half of those references are our estimates from the dose that saturates a face, whereas the calculation is for its best site. The 12 chances that H₂ or CH₄ reacts at a collision with a metal were 1.6 decades off, too high in 12, which passes (rev-vdW-DF2 was 1.0 decades off, too high in 10, and passes). The 43 full layers' densities were 27% off, which misses. On metals the outcome was right for 42 of 43 molecules that react on heating, and 18 of 27 that leave whole, which misses. Another 5 of its slowest cases hadn't ended. No rate was checked for a precursor of Mo, Ru or Hf, on a native oxide, or for any precursor on a layer. These are calculated steps on ideal slabs, and no forecast of whether or where a film grows, even where the methods agree. A rule that we built on such steps called 22 of 50 published cases of selective deposition rightly (44%), where always saying “no selectivity” gets 25."], "members": [{"member": "CoCp(CO)₂ [dicarbonyl(cyclopentadienyl)cobalt]", "note": "The fragment is taken as given. By r²SCAN+rVV10 at 250 °C and 10 Pa it forms at 10^-5.5 s⁻¹ for each site, and falls back at 10^-1.5 s⁻¹. That first reaction has doubts of its own.", "r²SCAN+rVV10": -0.1, "rev-vdW-DF2": -0.1, "optB88-vdW": -0.12, "HSE06-D3(BJ)": -0.13}, {"member": "CoCp₂ [bis(cyclopentadienyl)cobalt]", "note": "The bound molecule has a bond far longer than in the gas (H–H, by 22%), so it's only loosely called whole. The fragment is taken as given. By r²SCAN+rVV10 at 250 °C and 10 Pa it forms at 10^-4.8 s⁻¹ for each site. That first reaction has doubts of its own.", "r²SCAN+rVV10": -0.01, "rev-vdW-DF2": -0.34, "optB88-vdW": -0.25, "HSE06-D3(BJ)": 0.4}, {"member": "Mo(CO)₆ [hexacarbonylmolybdenum]", "note": "D3's coefficients for Mo switch near these structures, by a step of about 0.11 eV for each such atom, so HSE06-D3(BJ)'s values are less sure. The fragment is taken as given. By r²SCAN+rVV10 at 250 °C and 10 Pa it forms at 10^-4.6 s⁻¹ for each site.", "r²SCAN+rVV10": -0.09, "rev-vdW-DF2": -0.08, "optB88-vdW": -0.1, "HSE06-D3(BJ)": -0.11}, {"member": "Mo(C₆H₆)₂ [bis(benzene)molybdenum]", "note": "The fragment is taken as given. By r²SCAN+rVV10 at 250 °C and 10 Pa it forms at 10^-5.4 s⁻¹ for each site, and falls back at 10^-2.8 s⁻¹. That first reaction has doubts of its own.", "r²SCAN+rVV10": -0.11, "rev-vdW-DF2": -0.1, "optB88-vdW": -0.13, "HSE06-D3(BJ)": -0.13}, {"member": "Mo(MeCp)(CO)₂(NO) [dicarbonyl(methylcyclopentadienyl)(nitrosyl)molybdenum]", "note": "D3's coefficients for Mo switch near these structures, by a step of about 0.14 eV for each such atom, so HSE06-D3(BJ)'s values are less sure. The fragment is taken as given. By r²SCAN+rVV10 at 250 °C and 10 Pa it forms at 10^-3.5 s⁻¹ for each site.", "r²SCAN+rVV10": -0.1, "rev-vdW-DF2": -0.08, "optB88-vdW": -0.11, "HSE06-D3(BJ)": -0.12}, {"member": "Mo(NMe₂)₄ [tetrakis(dimethylamido)molybdenum]", "note": "The fragment is taken as given. By r²SCAN+rVV10 at 250 °C and 10 Pa it forms at 10^3.4 s⁻¹ for each site.", "r²SCAN+rVV10": -0.04, "rev-vdW-DF2": -0.02, "optB88-vdW": -0.04, "HSE06-D3(BJ)": -0.05}, {"member": "Mo(NtBu)₂(NMe₂)₂ [bis(tert-butylimido)bis(dimethylamido)molybdenum]", "note": "D3's coefficients for Mo switch near these structures, by a step of about 0.13 eV for each such atom, so HSE06-D3(BJ)'s values are less sure. The fragment is taken as given. By r²SCAN+rVV10 at 250 °C and 10 Pa it forms at 10^3.5 s⁻¹ for each site.", "r²SCAN+rVV10": -0.1, "rev-vdW-DF2": -0.09, "optB88-vdW": -0.12, "HSE06-D3(BJ)": -0.12}, {"member": "Mo(cht)(CO)₃ [tricarbonyl(cycloheptatriene)molybdenum]", "note": "The fragment is taken as given. By r²SCAN+rVV10 at 250 °C and 10 Pa it forms at 10^-5.7 s⁻¹ for each site.", "r²SCAN+rVV10": -0.1, "rev-vdW-DF2": -0.09, "optB88-vdW": -0.12, "HSE06-D3(BJ)": -0.12}, {"member": "MoCl₅ [molybdenum pentachloride]", "note": "The fragment is taken as given. By r²SCAN+rVV10 at 250 °C and 10 Pa it forms at 10^4.1 s⁻¹ for each site.", "r²SCAN+rVV10": -0.13, "rev-vdW-DF2": -0.03, "optB88-vdW": -0.06, "HSE06-D3(BJ)": -0.1}, {"member": "MoCp₂H₂ [bis(cyclopentadienyl)dihydridomolybdenum]", "note": "The fragment is taken as given. By r²SCAN+rVV10 at 250 °C and 10 Pa it forms at 10^-6.6 s⁻¹ for each site, and falls back at 10^-0.7 s⁻¹.", "r²SCAN+rVV10": -0.09, "rev-vdW-DF2": -0.08, "optB88-vdW": -0.11, "HSE06-D3(BJ)": -0.12}, {"member": "MoF₆ [molybdenum hexafluoride]", "note": "D3's coefficients for Mo switch near these structures, by a step of about 0.11 eV for each such atom, so HSE06-D3(BJ)'s values are less sure. The fragment is taken as given. By r²SCAN+rVV10 at 250 °C and 10 Pa it forms at 10^4.1 s⁻¹ for each site. That first reaction has doubts of its own.", "r²SCAN+rVV10": -0.06, "rev-vdW-DF2": -0.05, "optB88-vdW": -0.07, "HSE06-D3(BJ)": -0.09}, {"member": "MoOCl₄ [tetrachlorooxomolybdenum]", "note": "D3's coefficients for Mo switch near these structures, by a step of about 0.12 eV for each such atom, so HSE06-D3(BJ)'s values are less sure. The fragment is taken as given. By r²SCAN+rVV10 at 250 °C and 10 Pa it forms at 10^4.2 s⁻¹ for each site. That first reaction has doubts of its own.", "r²SCAN+rVV10": -0.1, "rev-vdW-DF2": -0.09, "optB88-vdW": -0.12, "HSE06-D3(BJ)": -0.12}, {"member": "MoOF₄ [tetrafluorooxomolybdenum]", "note": "The fragment is taken as given. By r²SCAN+rVV10 at 250 °C and 10 Pa it forms at 10^4.2 s⁻¹ for each site. That first reaction has doubts of its own.", "r²SCAN+rVV10": -0.1, "rev-vdW-DF2": -0.07, "optB88-vdW": -0.1, "HSE06-D3(BJ)": -0.11}, {"member": "MoO₂(acac)₂ [bis(acetylacetonato)dioxomolybdenum]", "note": "The fragment is taken as given. By r²SCAN+rVV10 at 250 °C and 10 Pa it forms at 10^4.0 s⁻¹ for each site. That first reaction has doubts of its own.", "r²SCAN+rVV10": -0.12, "rev-vdW-DF2": -0.09, "optB88-vdW": -0.12, "HSE06-D3(BJ)": -0.13}, {"member": "MoO₂Br₂ [dibromodioxomolybdenum]", "note": "The fragment is taken as given. By r²SCAN+rVV10 at 250 °C and 10 Pa it forms at 10^4.1 s⁻¹ for each site.", "r²SCAN+rVV10": -0.1, "rev-vdW-DF2": -0.1, "optB88-vdW": -0.12, "HSE06-D3(BJ)": -0.07}, {"member": "Ru(EtCp)(dmpd) [(2,4-dimethylpentadienyl)(ethylcyclopentadienyl)ruthenium]", "note": "The fragment is taken as given. By r²SCAN+rVV10 at 250 °C and 10 Pa it forms at 10^-2.3 s⁻¹ for each site. That first reaction has doubts of its own.", "r²SCAN+rVV10": -0.09, "rev-vdW-DF2": -0.08, "optB88-vdW": -0.11, "HSE06-D3(BJ)": -0.12}, {"member": "Ru(EtCp)₂ [bis(ethylcyclopentadienyl)ruthenium]", "note": "The fragment is taken as given. By r²SCAN+rVV10 at 250 °C and 10 Pa it forms at 10^-4.7 s⁻¹ for each site. That first reaction has doubts of its own.", "r²SCAN+rVV10": -0.1, "rev-vdW-DF2": -0.1, "optB88-vdW": -0.13, "HSE06-D3(BJ)": -0.13}, {"member": "Ru(PhEt)(Et-chd) [(1-ethyl-1,4-cyclohexadiene)(ethylbenzene)ruthenium]", "note": "The fragment is taken as given. By r²SCAN+rVV10 at 250 °C and 10 Pa it forms at 10^-6.9 s⁻¹ for each site, and falls back at 10^4.2 s⁻¹.", "r²SCAN+rVV10": -0.11, "rev-vdW-DF2": -0.09, "optB88-vdW": -0.13, "HSE06-D3(BJ)": -0.13}, {"member": "Ru(acac)₂(CO)₂ [bis(acetylacetonato)dicarbonylruthenium]", "note": "D3's coefficients for Ru switch near these structures, by a step of about 0.14 eV for each such atom, so HSE06-D3(BJ)'s values are less sure. The fragment is taken as given. By r²SCAN+rVV10 at 250 °C and 10 Pa it forms at 10^-5.0 s⁻¹ for each site. That first reaction has doubts of its own.", "r²SCAN+rVV10": -0.43, "rev-vdW-DF2": -0.53, "optB88-vdW": -0.52, "HSE06-D3(BJ)": -0.96}, {"member": "Ru(chd)(CO)₃ [tricarbonyl(1,3-cyclohexadiene)ruthenium]", "note": "The fragment is taken as given. By r²SCAN+rVV10 at 250 °C and 10 Pa it forms at 10^-5.2 s⁻¹ for each site.", "r²SCAN+rVV10": -0.11, "rev-vdW-DF2": -0.08, "optB88-vdW": -0.11, "HSE06-D3(BJ)": -0.12}, {"member": "Ru(cymene)(chd) [(1,3-cyclohexadiene)(p-cymene)ruthenium]", "note": "The fragment is taken as given. By r²SCAN+rVV10 at 250 °C and 10 Pa it forms at 10^-3.6 s⁻¹ for each site. That first reaction has doubts of its own.", "r²SCAN+rVV10": -0.1, "rev-vdW-DF2": -0.1, "optB88-vdW": -0.13, "HSE06-D3(BJ)": -0.12}, {"member": "Ru(dmpd)₂ [bis(2,4-dimethylpentadienyl)ruthenium]", "note": "The fragment is taken as given. By r²SCAN+rVV10 at 250 °C and 10 Pa it forms at 10^-2.1 s⁻¹ for each site. That first reaction has doubts of its own.", "r²SCAN+rVV10": -0.15, "rev-vdW-DF2": -0.1, "optB88-vdW": -0.06, "HSE06-D3(BJ)": -0.19}, {"member": "Ru(tmm)(CO)₃ [tricarbonyl(trimethylenemethane)ruthenium]", "note": "The fragment is taken as given. By r²SCAN+rVV10 at 250 °C and 10 Pa it forms at 10^-6.3 s⁻¹ for each site. That first reaction has doubts of its own.", "r²SCAN+rVV10": -0.09, "rev-vdW-DF2": -0.08, "optB88-vdW": -0.11, "HSE06-D3(BJ)": -0.12}, {"member": "RuCpEt(CO)₂ [dicarbonyl(cyclopentadienyl)(ethyl)ruthenium]", "note": "The fragment is taken as given. By r²SCAN+rVV10 at 250 °C and 10 Pa it forms at 10^-5.8 s⁻¹ for each site. That first reaction has doubts of its own.", "r²SCAN+rVV10": -0.09, "rev-vdW-DF2": -0.06, "optB88-vdW": -0.08, "HSE06-D3(BJ)": -0.07}, {"member": "RuCp₂ [bis(cyclopentadienyl)ruthenium]", "note": "The fragment is taken as given. By r²SCAN+rVV10 at 250 °C and 10 Pa it forms at 10^-5.2 s⁻¹ for each site. That first reaction has doubts of its own.", "r²SCAN+rVV10": -0.07, "rev-vdW-DF2": -0.08, "optB88-vdW": -0.11, "HSE06-D3(BJ)": -0.13}, {"member": "WCl₅ [tungsten pentachloride]", "note": "The fragment is taken as given. By r²SCAN+rVV10 at 250 °C and 10 Pa it forms at 10^4.1 s⁻¹ for each site.", "r²SCAN+rVV10": -0.08, "rev-vdW-DF2": 0.09, "optB88-vdW": 0.06, "HSE06-D3(BJ)": 0.05}, {"member": "WF₆ [tungsten hexafluoride]", "note": "The fragment is taken as given. By r²SCAN+rVV10 at 250 °C and 10 Pa it forms at 10^2.0 s⁻¹ for each site.", "r²SCAN+rVV10": -0.1, "rev-vdW-DF2": -0.07, "optB88-vdW": -0.1, "HSE06-D3(BJ)": -0.11}]}, {"quantity": "the energy of the fastest reaction's top, from the reactants, in eV", "methods_and_checks": ["Plane-wave PAW DFT on slabs in the DFT code. Learned potentials proposed the structures, r²SCAN+rVV10 converged them, and any other method is a single point on those. Energies have no zero-point terms. The fastest of the searched reactions is taken for each member, by transition-state theory at 250 °C and 10 Pa, so its sort can change along the series. No rate can exceed the gas's collisions with a site. A star marks what is bound to the surface, and an amorphous face is one small patch, whose sites may not be typical. A product can fall back until its by-product leaves, or until a further step uses it up, which is assumed to take a second. An H atom that splits off an arriving molecule on a metal is assumed not to return. This method's transition states missed our check against measurements: r²SCAN+rVV10 put 18 of 19, mostly of small molecules on silicon and metals, lower against the gas than experiments do, and was off by 0.38 eV on average (76% of their mean size, or 3.7 decades in a rate at 250 °C), and rev-vdW-DF2 by 0.30 eV (59%). A second check judged r²SCAN+rVV10's mean errors by pass marks that we fixed beforehand. Its measurements are mostly of small molecules, and its desorptions mostly of weakly bound ones, near 200 K. The 55 free-energy barriers to desorption from metals were 22% off, mostly too high, which passes, but is no better than guessing one value for all (rev-vdW-DF2 was 30% off, mostly too low, and misses). Without Au and Ag r²SCAN+rVV10's error is 32%, which would miss. The 31 on bare oxides and graphite were 18% off, which passes (rev-vdW-DF2 was 29% off, and misses). The 20 prefactors of desorption were 1.5 decades off, mostly too high, which only just passes, but is no better than guessing one value for all. The 16 free-energy barriers to a first reaction on metals were 26% off, mostly too low, which misses (rev-vdW-DF2 was 26% off, mostly too low, and misses). The 14 free-energy barriers to a layer's decomposition on metals were 51% off, mostly too high, which misses, and is no better than guessing one value for all (rev-vdW-DF2 was 50% off, and misses). The worst was four times too high, in a perfect layer that left its fragments no free site, and 3 more layers gave no value. The 10 chances that a precursor reacts at a collision were 4.2 decades off, too high in 8, which misses, and is no better than guessing one value for all (rev-vdW-DF2 was 4.0 decades off, too high in 8, and misses). About half of those references are our estimates from the dose that saturates a face, whereas the calculation is for its best site. The 12 chances that H₂ or CH₄ reacts at a collision with a metal were 1.6 decades off, too high in 12, which passes (rev-vdW-DF2 was 1.0 decades off, too high in 10, and passes). The 43 full layers' densities were 27% off, which misses. On metals the outcome was right for 42 of 43 molecules that react on heating, and 18 of 27 that leave whole, which misses. Another 5 of its slowest cases hadn't ended. No rate was checked for a precursor of Mo, Ru or Hf, on a native oxide, or for any precursor on a layer. These are calculated steps on ideal slabs, and no forecast of whether or where a film grows, even where the methods agree. A rule that we built on such steps called 22 of 50 published cases of selective deposition rightly (44%), where always saying “no selectivity” gets 25."], "members": [{"member": "CoCp(CO)₂ [dicarbonyl(cyclopentadienyl)cobalt]", "note": "Co(CO)₂(C₅H₄)* + H₂ → Co(CO)(C₅H₄)(H₂)* + CO, with the co-reactant's H–H bond parted. Its top is the highest structure on the lowest way through all that DFT's search calculated, and may be no true saddle. The total spin changes on its way, and that crossing wasn't calculated. The fragment is taken as given. By r²SCAN+rVV10 at 250 °C and 10 Pa it forms at 10^-5.5 s⁻¹ for each site, and falls back at 10^-1.5 s⁻¹. That first reaction has doubts of its own.", "r²SCAN+rVV10": 1.65, "rev-vdW-DF2": 2.13, "optB88-vdW": 2.04, "HSE06-D3(BJ)": 1.54}, {"member": "CoCp₂ [bis(cyclopentadienyl)cobalt]", "note": "Co(C₅H₅)* + H₂ → CoH(C₅H₅)* + H*, with that H on an atom that held the fragment. The total spin changes on its way, and that crossing wasn't calculated. Another reaction is quicker, but mostly turns back (Co(C₅H₅)* + H₂ → CoH* + CpH). The bound molecule has a bond far longer than in the gas (H–H, by 22%), so it's only loosely called whole. The fragment is taken as given. By r²SCAN+rVV10 at 250 °C and 10 Pa it forms at 10^-4.8 s⁻¹ for each site. That first reaction has doubts of its own.", "r²SCAN+rVV10": 0.75, "rev-vdW-DF2": 0.38, "optB88-vdW": 0.47, "HSE06-D3(BJ)": 0.78}, {"member": "Mo(CO)₆ [hexacarbonylmolybdenum]", "note": "Mo(CO)₅* + H₂ → Mo(CO)₅(H₂), which leaves the face. In r²SCAN+rVV10 its products lie 0.22 eV above that top, which can matter more to its rate. D3's coefficients for Mo switch near these structures, by a step of about 0.11 eV for each such atom, so HSE06-D3(BJ)'s values are less sure. The fragment is taken as given. By r²SCAN+rVV10 at 250 °C and 10 Pa it forms at 10^-4.6 s⁻¹ for each site.", "r²SCAN+rVV10": 0.68, "rev-vdW-DF2": 0.63, "optB88-vdW": 0.66, "HSE06-D3(BJ)": 0.71}, {"member": "Mo(C₆H₆)₂ [bis(benzene)molybdenum]", "note": "Mo(C₆H₆)(C₆H₅)* + H₂ → Mo(C₆H₅)(H₂)* + C₆H₆, with the co-reactant's H–H bond parted. Its top is the highest structure on the lowest way through all that DFT's search calculated, and may be no true saddle. A stretch of that way, between two like minima, has no located saddle, and a higher one may lie there. Its top has no imaginary vibration among the atoms that were moved, so it's very flat, or needs more of the face to move. The fragment is taken as given. By r²SCAN+rVV10 at 250 °C and 10 Pa it forms at 10^-5.4 s⁻¹ for each site, and falls back at 10^-2.8 s⁻¹. That first reaction has doubts of its own.", "r²SCAN+rVV10": 1.27, "rev-vdW-DF2": 1.27, "optB88-vdW": 1.22, "HSE06-D3(BJ)": 1.27}, {"member": "Mo(MeCp)(CO)₂(NO) [dicarbonyl(methylcyclopentadienyl)(nitrosyl)molybdenum]", "note": "Mo(CO)₂(NO)* + H₂ → Mo(CO)(NO)(H₂)* + CO. A stretch of its way has no located saddle, and a higher one may lie there. D3's coefficients for Mo switch near these structures, by a step of about 0.14 eV for each such atom, so HSE06-D3(BJ)'s values are less sure. The fragment is taken as given. By r²SCAN+rVV10 at 250 °C and 10 Pa it forms at 10^-3.5 s⁻¹ for each site.", "r²SCAN+rVV10": 1.13, "rev-vdW-DF2": 1.29, "optB88-vdW": 1.26, "HSE06-D3(BJ)": 1.29}, {"member": "Mo(NMe₂)₄ [tetrakis(dimethylamido)molybdenum]", "note": "Mo(NMe₂)₃* + H₂ → MoH(NMe₂)₂* + HNMe₂. The fragment is taken as given. By r²SCAN+rVV10 at 250 °C and 10 Pa it forms at 10^3.4 s⁻¹ for each site.", "r²SCAN+rVV10": 0.91, "rev-vdW-DF2": 1.03, "optB88-vdW": 1.06, "HSE06-D3(BJ)": 1.12}, {"member": "Mo(NtBu)₂(NMe₂)₂ [bis(tert-butylimido)bis(dimethylamido)molybdenum]", "note": "Mo(NtBu)₂(NMe₂)* + H₂ → MoH(NtBu)₂* + HNMe₂. Its top is the highest structure on the lowest way through all that DFT's search calculated, and may be no true saddle. D3's coefficients for Mo switch near these structures, by a step of about 0.13 eV for each such atom, so HSE06-D3(BJ)'s values are less sure. The fragment is taken as given. By r²SCAN+rVV10 at 250 °C and 10 Pa it forms at 10^3.5 s⁻¹ for each site.", "r²SCAN+rVV10": 0.71, "rev-vdW-DF2": 0.83}, {"member": "Mo(cht)(CO)₃ [tricarbonyl(cycloheptatriene)molybdenum]", "note": "Mo(cht)(CO)₂* + H₂ → Mo(cht)(CO)₂(H₂), which leaves the face. In r²SCAN+rVV10 its products lie 0.34 eV above that top, which can matter more to its rate. The fragment is taken as given. By r²SCAN+rVV10 at 250 °C and 10 Pa it forms at 10^-5.7 s⁻¹ for each site.", "r²SCAN+rVV10": 0.78, "rev-vdW-DF2": 0.72, "optB88-vdW": 0.74, "HSE06-D3(BJ)": 0.78}, {"member": "MoCl₅ [molybdenum pentachloride]", "note": "MoCl₄* + H₂ → MoHCl₃* + HCl. In r²SCAN+rVV10 its products lie 0.32 eV above that top, which can matter more to its rate. The fragment is taken as given. By r²SCAN+rVV10 at 250 °C and 10 Pa it forms at 10^4.1 s⁻¹ for each site.", "r²SCAN+rVV10": 1.08, "rev-vdW-DF2": 1.15, "optB88-vdW": 1.15, "HSE06-D3(BJ)": 1.09}, {"member": "MoCp₂H₂ [bis(cyclopentadienyl)dihydridomolybdenum]", "note": "MoH(C₅H₅)₂* + H₂ → MoH₂(C₅H₅)* + CpH. The fragment is taken as given. By r²SCAN+rVV10 at 250 °C and 10 Pa it forms at 10^-6.6 s⁻¹ for each site, and falls back at 10^-0.7 s⁻¹.", "r²SCAN+rVV10": 1.94, "rev-vdW-DF2": 1.9, "optB88-vdW": 1.93, "HSE06-D3(BJ)": 1.98}, {"member": "MoF₆ [molybdenum hexafluoride]", "note": "MoF₅* + H₂ → MoHF₄* + HF. The total spin changes on its way, and that crossing wasn't calculated. One of its bonds parts where no saddle was located, so its saddle is that of another stage. Its rate has the by-product leave before the product takes its settled form. If the two go together, the reaction may last more readily than its rate says, by up to 2.2 decades in r²SCAN+rVV10 at 250 °C. In r²SCAN+rVV10 its products lie 0.54 eV above that top, which can matter more to its rate. D3's coefficients for Mo switch near these structures, by a step of about 0.11 eV for each such atom, so HSE06-D3(BJ)'s values are less sure. The fragment is taken as given. By r²SCAN+rVV10 at 250 °C and 10 Pa it forms at 10^4.1 s⁻¹ for each site. That first reaction has doubts of its own.", "r²SCAN+rVV10": 1.08, "rev-vdW-DF2": 1.23, "optB88-vdW": 1.21, "HSE06-D3(BJ)": 1.0}, {"member": "MoOCl₄ [tetrachlorooxomolybdenum]", "note": "MoOCl₃* + H₂ → MoHOCl₂* + HCl. In r²SCAN+rVV10 its products lie 0.32 eV above that top, which can matter more to its rate. D3's coefficients for Mo switch near these structures, by a step of about 0.12 eV for each such atom, so HSE06-D3(BJ)'s values are less sure. The fragment is taken as given. By r²SCAN+rVV10 at 250 °C and 10 Pa it forms at 10^4.2 s⁻¹ for each site. That first reaction has doubts of its own.", "r²SCAN+rVV10": 0.98, "rev-vdW-DF2": 0.96, "optB88-vdW": 0.97, "HSE06-D3(BJ)": 0.85}, {"member": "MoOF₄ [tetrafluorooxomolybdenum]", "note": "MoOF₃* + H₂ → MoHOF₂* + HF. In r²SCAN+rVV10 its products lie 0.40 eV above that top, which can matter more to its rate. The fragment is taken as given. By r²SCAN+rVV10 at 250 °C and 10 Pa it forms at 10^4.2 s⁻¹ for each site. That first reaction has doubts of its own.", "r²SCAN+rVV10": 1.0, "rev-vdW-DF2": 1.03, "optB88-vdW": 1.05, "HSE06-D3(BJ)": 0.93}, {"member": "MoO₂(acac)₂ [bis(acetylacetonato)dioxomolybdenum]", "note": "MoO₂(acac)* + H₂ → MoHO₂* + Hacac. In r²SCAN+rVV10 its products lie 0.46 eV above that top, which can matter more to its rate. The fragment is taken as given. By r²SCAN+rVV10 at 250 °C and 10 Pa it forms at 10^4.0 s⁻¹ for each site. That first reaction has doubts of its own.", "r²SCAN+rVV10": 1.08, "rev-vdW-DF2": 1.07, "optB88-vdW": 1.12, "HSE06-D3(BJ)": 1.1}, {"member": "MoO₂Br₂ [dibromodioxomolybdenum]", "note": "MoO₂Br* + H₂ → MoHO₂* + HBr. The fragment is taken as given. By r²SCAN+rVV10 at 250 °C and 10 Pa it forms at 10^4.1 s⁻¹ for each site.", "r²SCAN+rVV10": 1.33, "rev-vdW-DF2": 1.36, "optB88-vdW": 1.39, "HSE06-D3(BJ)": 1.43}, {"member": "Ru(EtCp)(dmpd) [(2,4-dimethylpentadienyl)(ethylcyclopentadienyl)ruthenium]", "note": "Ru(EtCp)* + H₂ → RuH(EtCp)* + H*, with that H on an atom that held the fragment. The fragment is taken as given. By r²SCAN+rVV10 at 250 °C and 10 Pa it forms at 10^-2.3 s⁻¹ for each site. That first reaction has doubts of its own.", "r²SCAN+rVV10": 0.87, "rev-vdW-DF2": 0.91, "optB88-vdW": 0.93, "HSE06-D3(BJ)": 0.74}, {"member": "Ru(EtCp)₂ [bis(ethylcyclopentadienyl)ruthenium]", "note": "Ru(EtCp)(C₇H₈)* + H₂ → RuH(C₇H₈)* + EtCpH. Bonds changed as its surface was relaxed, so that may differ from its description. In r²SCAN+rVV10 its products lie 0.72 eV above that top, which can matter more to its rate. The fragment is taken as given. By r²SCAN+rVV10 at 250 °C and 10 Pa it forms at 10^-4.7 s⁻¹ for each site. That first reaction has doubts of its own.", "r²SCAN+rVV10": 1.75, "rev-vdW-DF2": 1.71, "optB88-vdW": 1.7, "HSE06-D3(BJ)": 1.82}, {"member": "Ru(PhEt)(Et-chd) [(1-ethyl-1,4-cyclohexadiene)(ethylbenzene)ruthenium]", "note": "Ru(PhEt)(Et-chd·H)* + H₂ → Ru(Et-chd·H)(H₂)* + PhEt. Its top is no saddle, but a structure on the way that stands in for one, so it's rough. The fragment is taken as given. By r²SCAN+rVV10 at 250 °C and 10 Pa it forms at 10^-6.9 s⁻¹ for each site, and falls back at 10^4.2 s⁻¹.", "rev-vdW-DF2": 0.75, "optB88-vdW": 0.65}, {"member": "Ru(acac)₂(CO)₂ [bis(acetylacetonato)dicarbonylruthenium]", "note": "Ru(acac)(CO)₂* + H₂ → RuH(CO)₂* + Hacac. Its top is the highest structure on the lowest way through all that DFT's search calculated, and may be no true saddle. A stretch of that way, between two like minima, has no located saddle, and a higher one may lie there. Bonds changed as its surface was relaxed, so that may differ from its description. D3's coefficients for Ru switch near these structures, by a step of about 0.14 eV for each such atom, so HSE06-D3(BJ)'s values are less sure. The fragment is taken as given. By r²SCAN+rVV10 at 250 °C and 10 Pa it forms at 10^-5.0 s⁻¹ for each site. That first reaction has doubts of its own.", "r²SCAN+rVV10": 0.61, "rev-vdW-DF2": 0.49, "optB88-vdW": 0.53, "HSE06-D3(BJ)": 0.12}, {"member": "Ru(chd)(CO)₃ [tricarbonyl(1,3-cyclohexadiene)ruthenium]", "note": "Ru(chd)(CO)₂* + H₂ → Ru(chd)(CO)₂(H₂), which leaves the face. Its top is the highest structure on the lowest way through all that DFT's search calculated, and may be no true saddle. The fragment is taken as given. By r²SCAN+rVV10 at 250 °C and 10 Pa it forms at 10^-5.2 s⁻¹ for each site.", "r²SCAN+rVV10": 0.56, "rev-vdW-DF2": 0.56, "optB88-vdW": 0.58, "HSE06-D3(BJ)": 0.66}, {"member": "Ru(cymene)(chd) [(1,3-cyclohexadiene)(p-cymene)ruthenium]", "note": "Ru(cymene)(C₆H₇)* + H₂ → Ru(C₆H₇)(H₂)* + cymene, with the co-reactant's H–H bond parted. Its top is no saddle, but a structure on the way that stands in for one, so it's rough. The fragment is taken as given. By r²SCAN+rVV10 at 250 °C and 10 Pa it forms at 10^-3.6 s⁻¹ for each site. That first reaction has doubts of its own.", "rev-vdW-DF2": 1.44, "optB88-vdW": 1.34, "HSE06-D3(BJ)": 1.5}, {"member": "Ru(dmpd)₂ [bis(2,4-dimethylpentadienyl)ruthenium]", "note": "Ru(dmpd)* + H₂ → RuH(dmpd)* + H*, with that H on an atom that held the fragment. Its top is the highest structure on the lowest way through all that DFT's search calculated, and may be no true saddle. A stretch of that way, between two like minima, has no located saddle, and a higher one may lie there. Its top has no imaginary vibration among the atoms that were moved, so it's very flat, or needs more of the face to move. Where a top has no imaginary vibration, its softest one is taken as the reaction's. Another reaction is quicker, but mostly turns back (Ru(dmpd)* + H₂ → RuH* + Hdmpd). The fragment is taken as given. By r²SCAN+rVV10 at 250 °C and 10 Pa it forms at 10^-2.1 s⁻¹ for each site. That first reaction has doubts of its own.", "r²SCAN+rVV10": 0.71, "optB88-vdW": 0.79, "HSE06-D3(BJ)": 0.71}, {"member": "Ru(tmm)(CO)₃ [tricarbonyl(trimethylenemethane)ruthenium]", "note": "Ru(tmm)(CO)₂* + H₂ → Ru(tmm)(CO)₂(H₂), which leaves the face. Its top is the highest structure on the lowest way through all that DFT's search calculated, and may be no true saddle. The fragment is taken as given. By r²SCAN+rVV10 at 250 °C and 10 Pa it forms at 10^-6.3 s⁻¹ for each site. That first reaction has doubts of its own.", "r²SCAN+rVV10": 0.69, "rev-vdW-DF2": 0.65, "optB88-vdW": 0.66, "HSE06-D3(BJ)": 0.73}, {"member": "RuCpEt(CO)₂ [dicarbonyl(cyclopentadienyl)(ethyl)ruthenium]", "note": "RuEt(CO)₂* + H₂ → RuH(CO)₂* + C₂H₆. A stretch of its way has no located saddle, and a higher one may lie there. The fragment is taken as given. By r²SCAN+rVV10 at 250 °C and 10 Pa it forms at 10^-5.8 s⁻¹ for each site. That first reaction has doubts of its own.", "r²SCAN+rVV10": 1.01, "rev-vdW-DF2": 1.05, "optB88-vdW": 1.12, "HSE06-D3(BJ)": 0.99}, {"member": "RuCp₂ [bis(cyclopentadienyl)ruthenium]", "note": "Ru(C₅H₅)(C₅H₄)* + H₂ → RuH(C₅H₄)* + CpH. In r²SCAN+rVV10 its products lie 0.89 eV above that top, which can matter more to its rate. The fragment is taken as given. By r²SCAN+rVV10 at 250 °C and 10 Pa it forms at 10^-5.2 s⁻¹ for each site. That first reaction has doubts of its own.", "r²SCAN+rVV10": 1.55, "rev-vdW-DF2": 1.5, "optB88-vdW": 1.48, "HSE06-D3(BJ)": 1.58}, {"member": "WCl₅ [tungsten pentachloride]", "note": "WCl₄* + H₂ → WHCl₃* + HCl. In r²SCAN+rVV10 its products lie 0.32 eV above that top, which can matter more to its rate. The fragment is taken as given. By r²SCAN+rVV10 at 250 °C and 10 Pa it forms at 10^4.1 s⁻¹ for each site.", "r²SCAN+rVV10": 0.97, "rev-vdW-DF2": 1.26, "optB88-vdW": 1.24, "HSE06-D3(BJ)": 1.2}, {"member": "WF₆ [tungsten hexafluoride]", "note": "WF₅* + H₂ → WHF₄* + HF. In r²SCAN+rVV10 its products lie 0.20 eV above that top, which can matter more to its rate. The fragment is taken as given. By r²SCAN+rVV10 at 250 °C and 10 Pa it forms at 10^2.0 s⁻¹ for each site.", "rev-vdW-DF2": 1.51, "HSE06-D3(BJ)": 1.49}]}, {"quantity": "the fastest reaction's barrier from the bound molecule, in eV"}, {"quantity": "the fastest reaction's effective free-energy barrier G at 250 °C and 10 Pa, in eV, such that its rate for a site is (kT/h) exp(−G/kT)", "methods_and_checks": ["Plane-wave PAW DFT on slabs in the DFT code. Learned potentials proposed the structures, r²SCAN+rVV10 converged them, and any other method is a single point on those. Energies have no zero-point terms. The fastest of the searched reactions is taken for each member, by transition-state theory at 250 °C and 10 Pa, so its sort can change along the series. No rate can exceed the gas's collisions with a site. A star marks what is bound to the surface, and an amorphous face is one small patch, whose sites may not be typical. A product can fall back until its by-product leaves, or until a further step uses it up, which is assumed to take a second. An H atom that splits off an arriving molecule on a metal is assumed not to return. This method's transition states missed our check against measurements: r²SCAN+rVV10 put 18 of 19, mostly of small molecules on silicon and metals, lower against the gas than experiments do, and was off by 0.38 eV on average (76% of their mean size, or 3.7 decades in a rate at 250 °C), and rev-vdW-DF2 by 0.30 eV (59%). A second check judged r²SCAN+rVV10's mean errors by pass marks that we fixed beforehand. Its measurements are mostly of small molecules, and its desorptions mostly of weakly bound ones, near 200 K. The 55 free-energy barriers to desorption from metals were 22% off, mostly too high, which passes, but is no better than guessing one value for all (rev-vdW-DF2 was 30% off, mostly too low, and misses). Without Au and Ag r²SCAN+rVV10's error is 32%, which would miss. The 31 on bare oxides and graphite were 18% off, which passes (rev-vdW-DF2 was 29% off, and misses). The 20 prefactors of desorption were 1.5 decades off, mostly too high, which only just passes, but is no better than guessing one value for all. The 16 free-energy barriers to a first reaction on metals were 26% off, mostly too low, which misses (rev-vdW-DF2 was 26% off, mostly too low, and misses). The 14 free-energy barriers to a layer's decomposition on metals were 51% off, mostly too high, which misses, and is no better than guessing one value for all (rev-vdW-DF2 was 50% off, and misses). The worst was four times too high, in a perfect layer that left its fragments no free site, and 3 more layers gave no value. The 10 chances that a precursor reacts at a collision were 4.2 decades off, too high in 8, which misses, and is no better than guessing one value for all (rev-vdW-DF2 was 4.0 decades off, too high in 8, and misses). About half of those references are our estimates from the dose that saturates a face, whereas the calculation is for its best site. The 12 chances that H₂ or CH₄ reacts at a collision with a metal were 1.6 decades off, too high in 12, which passes (rev-vdW-DF2 was 1.0 decades off, too high in 10, and passes). The 43 full layers' densities were 27% off, which misses. On metals the outcome was right for 42 of 43 molecules that react on heating, and 18 of 27 that leave whole, which misses. Another 5 of its slowest cases hadn't ended. No rate was checked for a precursor of Mo, Ru or Hf, on a native oxide, or for any precursor on a layer. These are calculated steps on ideal slabs, and no forecast of whether or where a film grows, even where the methods agree. A rule that we built on such steps called 22 of 50 published cases of selective deposition rightly (44%), where always saying “no selectivity” gets 25."], "members": [{"member": "CoCp(CO)₂ [dicarbonyl(cyclopentadienyl)cobalt]", "note": "Co(CO)₂(C₅H₄)* + H₂ → Co(CO)(C₅H₄)(H₂)* + CO, with the co-reactant's H–H bond parted. Its top is the highest structure on the lowest way through all that DFT's search calculated, and may be no true saddle. The total spin changes on its way, and that crossing wasn't calculated. In r²SCAN+rVV10 that rate is 10^-13.0 s⁻¹. The fragment is taken as given. By r²SCAN+rVV10 at 250 °C and 10 Pa it forms at 10^-5.5 s⁻¹ for each site, and falls back at 10^-1.5 s⁻¹. That first reaction has doubts of its own.", "r²SCAN+rVV10": 2.71, "rev-vdW-DF2": 3.19, "optB88-vdW": 3.1, "HSE06-D3(BJ)": 2.6}, {"member": "CoCp₂ [bis(cyclopentadienyl)cobalt]", "note": "Co(C₅H₅)* + H₂ → CoH(C₅H₅)* + H*, with that H on an atom that held the fragment. The total spin changes on its way, and that crossing wasn't calculated. Another reaction is quicker, but mostly turns back (Co(C₅H₅)* + H₂ → CoH* + CpH). No value is given, since a reaction is crossed far faster than any lasts, so that the rate would rest on what happens next. The bound molecule has a bond far longer than in the gas (H–H, by 22%), so it's only loosely called whole. The fragment is taken as given. By r²SCAN+rVV10 at 250 °C and 10 Pa it forms at 10^-4.8 s⁻¹ for each site. That first reaction has doubts of its own."}, {"member": "Mo(CO)₆ [hexacarbonylmolybdenum]", "note": "Mo(CO)₅* + H₂ → Mo(CO)₅(H₂), which leaves the face. In r²SCAN+rVV10 its products lie 0.22 eV above that top, which can matter more to its rate. In r²SCAN+rVV10 that rate is 10^-3.4 s⁻¹. D3's coefficients for Mo switch near these structures, by a step of about 0.11 eV for each such atom, so HSE06-D3(BJ)'s values are less sure. The fragment is taken as given. By r²SCAN+rVV10 at 250 °C and 10 Pa it forms at 10^-4.6 s⁻¹ for each site.", "r²SCAN+rVV10": 1.71, "rev-vdW-DF2": 1.66, "optB88-vdW": 1.68}, {"member": "Mo(C₆H₆)₂ [bis(benzene)molybdenum]", "note": "Mo(C₆H₆)(C₆H₅)* + H₂ → Mo(C₆H₅)(H₂)* + C₆H₆, with the co-reactant's H–H bond parted. Its top is the highest structure on the lowest way through all that DFT's search calculated, and may be no true saddle. A stretch of that way, between two like minima, has no located saddle, and a higher one may lie there. Its top has no imaginary vibration among the atoms that were moved, so it's very flat, or needs more of the face to move. In r²SCAN+rVV10 that rate is 10^-9.2 s⁻¹. The fragment is taken as given. By r²SCAN+rVV10 at 250 °C and 10 Pa it forms at 10^-5.4 s⁻¹ for each site, and falls back at 10^-2.8 s⁻¹. That first reaction has doubts of its own.", "optB88-vdW": 2.26}, {"member": "Mo(MeCp)(CO)₂(NO) [dicarbonyl(methylcyclopentadienyl)(nitrosyl)molybdenum]", "note": "Mo(CO)₂(NO)* + H₂ → Mo(CO)(NO)(H₂)* + CO. A stretch of its way has no located saddle, and a higher one may lie there. In r²SCAN+rVV10 that rate is 10^-8.7 s⁻¹. D3's coefficients for Mo switch near these structures, by a step of about 0.14 eV for each such atom, so HSE06-D3(BJ)'s values are less sure. The fragment is taken as given. By r²SCAN+rVV10 at 250 °C and 10 Pa it forms at 10^-3.5 s⁻¹ for each site.", "r²SCAN+rVV10": 2.25, "rev-vdW-DF2": 2.41, "optB88-vdW": 2.38, "HSE06-D3(BJ)": 2.42}, {"member": "Mo(NMe₂)₄ [tetrakis(dimethylamido)molybdenum]", "note": "Mo(NMe₂)₃* + H₂ → MoH(NMe₂)₂* + HNMe₂. In r²SCAN+rVV10 that rate is 10^-7.1 s⁻¹. The fragment is taken as given. By r²SCAN+rVV10 at 250 °C and 10 Pa it forms at 10^3.4 s⁻¹ for each site.", "r²SCAN+rVV10": 2.09, "rev-vdW-DF2": 2.21, "optB88-vdW": 2.23, "HSE06-D3(BJ)": 2.29}, {"member": "Mo(NtBu)₂(NMe₂)₂ [bis(tert-butylimido)bis(dimethylamido)molybdenum]", "note": "Mo(NtBu)₂(NMe₂)* + H₂ → MoH(NtBu)₂* + HNMe₂. Its top is the highest structure on the lowest way through all that DFT's search calculated, and may be no true saddle. In r²SCAN+rVV10 that rate is 10^-4.6 s⁻¹. D3's coefficients for Mo switch near these structures, by a step of about 0.13 eV for each such atom, so HSE06-D3(BJ)'s values are less sure. The fragment is taken as given. By r²SCAN+rVV10 at 250 °C and 10 Pa it forms at 10^3.5 s⁻¹ for each site.", "rev-vdW-DF2": 1.95, "optB88-vdW": 1.98, "HSE06-D3(BJ)": 1.99}, {"member": "Mo(cht)(CO)₃ [tricarbonyl(cycloheptatriene)molybdenum]", "note": "Mo(cht)(CO)₂* + H₂ → Mo(cht)(CO)₂(H₂), which leaves the face. In r²SCAN+rVV10 its products lie 0.34 eV above that top, which can matter more to its rate. In r²SCAN+rVV10 that rate is 10^-4.2 s⁻¹. The fragment is taken as given. By r²SCAN+rVV10 at 250 °C and 10 Pa it forms at 10^-5.7 s⁻¹ for each site.", "r²SCAN+rVV10": 1.78, "rev-vdW-DF2": 1.72, "HSE06-D3(BJ)": 1.79}, {"member": "MoCl₅ [molybdenum pentachloride]", "note": "MoCl₄* + H₂ → MoHCl₃* + HCl. In r²SCAN+rVV10 its products lie 0.32 eV above that top, which can matter more to its rate. In r²SCAN+rVV10 that rate is 10^-8.3 s⁻¹. The fragment is taken as given. By r²SCAN+rVV10 at 250 °C and 10 Pa it forms at 10^4.1 s⁻¹ for each site.", "r²SCAN+rVV10": 2.22, "rev-vdW-DF2": 2.25, "optB88-vdW": 2.26, "HSE06-D3(BJ)": 2.2}, {"member": "MoCp₂H₂ [bis(cyclopentadienyl)dihydridomolybdenum]", "note": "MoH(C₅H₅)₂* + H₂ → MoH₂(C₅H₅)* + CpH. In r²SCAN+rVV10 that rate is 10^-16.1 s⁻¹. The fragment is taken as given. By r²SCAN+rVV10 at 250 °C and 10 Pa it forms at 10^-6.6 s⁻¹ for each site, and falls back at 10^-0.7 s⁻¹.", "r²SCAN+rVV10": 3.02, "rev-vdW-DF2": 2.98, "optB88-vdW": 3.01, "HSE06-D3(BJ)": 3.06}, {"member": "MoF₆ [molybdenum hexafluoride]", "note": "MoF₅* + H₂ → MoHF₄* + HF. The total spin changes on its way, and that crossing wasn't calculated. One of its bonds parts where no saddle was located, so its saddle is that of another stage. Its rate has the by-product leave before the product takes its settled form. If the two go together, the reaction may last more readily than its rate says, by up to 2.2 decades in r²SCAN+rVV10 at 250 °C. In r²SCAN+rVV10 its products lie 0.54 eV above that top, which can matter more to its rate. In r²SCAN+rVV10 that rate is 10^-10.0 s⁻¹. D3's coefficients for Mo switch near these structures, by a step of about 0.11 eV for each such atom, so HSE06-D3(BJ)'s values are less sure. The fragment is taken as given. By r²SCAN+rVV10 at 250 °C and 10 Pa it forms at 10^4.1 s⁻¹ for each site. That first reaction has doubts of its own.", "r²SCAN+rVV10": 2.39, "rev-vdW-DF2": 2.57, "optB88-vdW": 2.61, "HSE06-D3(BJ)": 2.16}, {"member": "MoOCl₄ [tetrachlorooxomolybdenum]", "note": "MoOCl₃* + H₂ → MoHOCl₂* + HCl. In r²SCAN+rVV10 its products lie 0.32 eV above that top, which can matter more to its rate. In r²SCAN+rVV10 that rate is 10^-7.4 s⁻¹. D3's coefficients for Mo switch near these structures, by a step of about 0.12 eV for each such atom, so HSE06-D3(BJ)'s values are less sure. The fragment is taken as given. By r²SCAN+rVV10 at 250 °C and 10 Pa it forms at 10^4.2 s⁻¹ for each site. That first reaction has doubts of its own.", "r²SCAN+rVV10": 2.12, "rev-vdW-DF2": 2.08, "optB88-vdW": 2.11, "HSE06-D3(BJ)": 2.01}, {"member": "MoOF₄ [tetrafluorooxomolybdenum]", "note": "MoOF₃* + H₂ → MoHOF₂* + HF. In r²SCAN+rVV10 its products lie 0.40 eV above that top, which can matter more to its rate. In r²SCAN+rVV10 that rate is 10^-8.5 s⁻¹. The fragment is taken as given. By r²SCAN+rVV10 at 250 °C and 10 Pa it forms at 10^4.2 s⁻¹ for each site. That first reaction has doubts of its own.", "r²SCAN+rVV10": 2.24, "rev-vdW-DF2": 2.19, "optB88-vdW": 2.25, "HSE06-D3(BJ)": 2.08}, {"member": "MoO₂(acac)₂ [bis(acetylacetonato)dioxomolybdenum]", "note": "MoO₂(acac)* + H₂ → MoHO₂* + Hacac. In r²SCAN+rVV10 its products lie 0.46 eV above that top, which can matter more to its rate. In r²SCAN+rVV10 that rate is 10^-8.0 s⁻¹. The fragment is taken as given. By r²SCAN+rVV10 at 250 °C and 10 Pa it forms at 10^4.0 s⁻¹ for each site. That first reaction has doubts of its own.", "r²SCAN+rVV10": 2.18, "rev-vdW-DF2": 2.17, "optB88-vdW": 2.23, "HSE06-D3(BJ)": 2.2}, {"member": "MoO₂Br₂ [dibromodioxomolybdenum]", "note": "MoO₂Br* + H₂ → MoHO₂* + HBr. In r²SCAN+rVV10 that rate is 10^-10.2 s⁻¹. The fragment is taken as given. By r²SCAN+rVV10 at 250 °C and 10 Pa it forms at 10^4.1 s⁻¹ for each site.", "r²SCAN+rVV10": 2.41, "rev-vdW-DF2": 2.44, "optB88-vdW": 2.47, "HSE06-D3(BJ)": 2.51}, {"member": "Ru(EtCp)(dmpd) [(2,4-dimethylpentadienyl)(ethylcyclopentadienyl)ruthenium]", "note": "Ru(EtCp)* + H₂ → RuH(EtCp)* + H*, with that H on an atom that held the fragment. No value is given, since a reaction is crossed far faster than any lasts, so that the rate would rest on what happens next. The fragment is taken as given. By r²SCAN+rVV10 at 250 °C and 10 Pa it forms at 10^-2.3 s⁻¹ for each site. That first reaction has doubts of its own."}, {"member": "Ru(EtCp)₂ [bis(ethylcyclopentadienyl)ruthenium]", "note": "Ru(EtCp)(C₇H₈)* + H₂ → RuH(C₇H₈)* + EtCpH. Bonds changed as its surface was relaxed, so that may differ from its description. In r²SCAN+rVV10 its products lie 0.72 eV above that top, which can matter more to its rate. In r²SCAN+rVV10 that rate is 10^-15.6 s⁻¹. The fragment is taken as given. By r²SCAN+rVV10 at 250 °C and 10 Pa it forms at 10^-4.7 s⁻¹ for each site. That first reaction has doubts of its own.", "r²SCAN+rVV10": 2.97, "rev-vdW-DF2": 2.93, "optB88-vdW": 3.02, "HSE06-D3(BJ)": 3.29}, {"member": "Ru(PhEt)(Et-chd) [(1-ethyl-1,4-cyclohexadiene)(ethylbenzene)ruthenium]", "note": "Ru(PhEt)(Et-chd·H)* + H₂ → Ru(Et-chd·H)(H₂)* + PhEt. Its top is no saddle, but a structure on the way that stands in for one, so it's rough. In r²SCAN+rVV10 that rate is 10^-3.7 s⁻¹. The fragment is taken as given. By r²SCAN+rVV10 at 250 °C and 10 Pa it forms at 10^-6.9 s⁻¹ for each site, and falls back at 10^4.2 s⁻¹.", "rev-vdW-DF2": 1.73, "optB88-vdW": 1.63}, {"member": "Ru(acac)₂(CO)₂ [bis(acetylacetonato)dicarbonylruthenium]", "note": "Ru(acac)(CO)₂* + H₂ → RuH(CO)₂* + Hacac. Its top is the highest structure on the lowest way through all that DFT's search calculated, and may be no true saddle. A stretch of that way, between two like minima, has no located saddle, and a higher one may lie there. Bonds changed as its surface was relaxed, so that may differ from its description. In r²SCAN+rVV10 that rate is 10^-3.7 s⁻¹. D3's coefficients for Ru switch near these structures, by a step of about 0.14 eV for each such atom, so HSE06-D3(BJ)'s values are less sure. The fragment is taken as given. By r²SCAN+rVV10 at 250 °C and 10 Pa it forms at 10^-5.0 s⁻¹ for each site. That first reaction has doubts of its own.", "rev-vdW-DF2": 1.62, "optB88-vdW": 1.66, "HSE06-D3(BJ)": 1.25}, {"member": "Ru(chd)(CO)₃ [tricarbonyl(1,3-cyclohexadiene)ruthenium]", "note": "Ru(chd)(CO)₂* + H₂ → Ru(chd)(CO)₂(H₂), which leaves the face. Its top is the highest structure on the lowest way through all that DFT's search calculated, and may be no true saddle. In r²SCAN+rVV10 that rate is 10^-2.3 s⁻¹. The fragment is taken as given. By r²SCAN+rVV10 at 250 °C and 10 Pa it forms at 10^-5.2 s⁻¹ for each site.", "r²SCAN+rVV10": 1.59, "rev-vdW-DF2": 1.6, "optB88-vdW": 1.61, "HSE06-D3(BJ)": 1.7}, {"member": "Ru(cymene)(chd) [(1,3-cyclohexadiene)(p-cymene)ruthenium]", "note": "Ru(cymene)(C₆H₇)* + H₂ → Ru(C₆H₇)(H₂)* + cymene, with the co-reactant's H–H bond parted. Its top is no saddle, but a structure on the way that stands in for one, so it's rough. In r²SCAN+rVV10 that rate is 10^-11.1 s⁻¹. The fragment is taken as given. By r²SCAN+rVV10 at 250 °C and 10 Pa it forms at 10^-3.6 s⁻¹ for each site. That first reaction has doubts of its own.", "rev-vdW-DF2": 2.48, "optB88-vdW": 2.38, "HSE06-D3(BJ)": 2.54}, {"member": "Ru(dmpd)₂ [bis(2,4-dimethylpentadienyl)ruthenium]", "note": "Ru(dmpd)* + H₂ → RuH(dmpd)* + H*, with that H on an atom that held the fragment. Its top is the highest structure on the lowest way through all that DFT's search calculated, and may be no true saddle. A stretch of that way, between two like minima, has no located saddle, and a higher one may lie there. Its top has no imaginary vibration among the atoms that were moved, so it's very flat, or needs more of the face to move. Where a top has no imaginary vibration, its softest one is taken as the reaction's. Another reaction is quicker, but mostly turns back (Ru(dmpd)* + H₂ → RuH* + Hdmpd). No value is given, since a reaction is crossed far faster than any lasts, so that the rate would rest on what happens next. The fragment is taken as given. By r²SCAN+rVV10 at 250 °C and 10 Pa it forms at 10^-2.1 s⁻¹ for each site. That first reaction has doubts of its own."}, {"member": "Ru(tmm)(CO)₃ [tricarbonyl(trimethylenemethane)ruthenium]", "note": "Ru(tmm)(CO)₂* + H₂ → Ru(tmm)(CO)₂(H₂), which leaves the face. Its top is the highest structure on the lowest way through all that DFT's search calculated, and may be no true saddle. In r²SCAN+rVV10 that rate is 10^-3.7 s⁻¹. The fragment is taken as given. By r²SCAN+rVV10 at 250 °C and 10 Pa it forms at 10^-6.3 s⁻¹ for each site. That first reaction has doubts of its own.", "rev-vdW-DF2": 1.7, "optB88-vdW": 1.71, "HSE06-D3(BJ)": 1.78}, {"member": "RuCpEt(CO)₂ [dicarbonyl(cyclopentadienyl)(ethyl)ruthenium]", "note": "RuEt(CO)₂* + H₂ → RuH(CO)₂* + C₂H₆. A stretch of its way has no located saddle, and a higher one may lie there. In r²SCAN+rVV10 that rate is 10^-7.5 s⁻¹. The fragment is taken as given. By r²SCAN+rVV10 at 250 °C and 10 Pa it forms at 10^-5.8 s⁻¹ for each site. That first reaction has doubts of its own.", "r²SCAN+rVV10": 2.13, "rev-vdW-DF2": 2.18, "optB88-vdW": 2.25, "HSE06-D3(BJ)": 2.12}, {"member": "RuCp₂ [bis(cyclopentadienyl)ruthenium]", "note": "Ru(C₅H₅)(C₅H₄)* + H₂ → RuH(C₅H₄)* + CpH. In r²SCAN+rVV10 its products lie 0.89 eV above that top, which can matter more to its rate. In r²SCAN+rVV10 that rate is 10^-16.0 s⁻¹. The fragment is taken as given. By r²SCAN+rVV10 at 250 °C and 10 Pa it forms at 10^-5.2 s⁻¹ for each site. That first reaction has doubts of its own.", "r²SCAN+rVV10": 3.01, "rev-vdW-DF2": 2.95, "optB88-vdW": 2.98, "HSE06-D3(BJ)": 3.29}, {"member": "WCl₅ [tungsten pentachloride]", "note": "WCl₄* + H₂ → WHCl₃* + HCl. In r²SCAN+rVV10 its products lie 0.32 eV above that top, which can matter more to its rate. In r²SCAN+rVV10 that rate is 10^-6.9 s⁻¹. The fragment is taken as given. By r²SCAN+rVV10 at 250 °C and 10 Pa it forms at 10^4.1 s⁻¹ for each site.", "r²SCAN+rVV10": 2.07, "rev-vdW-DF2": 2.28, "optB88-vdW": 2.26, "HSE06-D3(BJ)": 2.22}, {"member": "WF₆ [tungsten hexafluoride]", "note": "WF₅* + H₂ → WHF₄* + HF. In r²SCAN+rVV10 its products lie 0.20 eV above that top, which can matter more to its rate. In r²SCAN+rVV10 that rate is 10^-12.5 s⁻¹. The fragment is taken as given. By r²SCAN+rVV10 at 250 °C and 10 Pa it forms at 10^2.0 s⁻¹ for each site.", "r²SCAN+rVV10": 2.65, "rev-vdW-DF2": 2.7, "optB88-vdW": 2.74, "HSE06-D3(BJ)": 2.67}]}]}